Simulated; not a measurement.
{"formula": "VRh2", "space_group": "Pnma", "property": "orbital make-up of the electronic states", "method": {"name": "r²SCAN, with Löwdin's projections of the states", "program": "our DFT code", "known_error": "In our tests on 61 crystals, our DFT code and VASP agreed within 0.05 eV on a centre and 1 point on a share nine times in ten, but another choice of orbitals often changes a share by 10 to 60% of itself, and typically moves a centre by 0.1 eV, or by 0.3 for an early metal's d and 0.7 for a metal's p."}, "notes": ["Our DFT code projects the states on free atoms' orbitals, made orthogonal by Löwdin's method, and our own script averages over energy, so counts and shares are approximate.", "A shell's centre is the mean energy of the middle 80% of its filled states, over all its element's atoms, and its marks are the means around their 10% and 90% points. Its count includes its share of the bonds, so a formally empty shell has one too.", "Energies are from the Fermi level, and states are counted down to −12 eV, or −17 for V 3d. A shell may have gaps between its marks, so its centre is a mean and needn't be a level. Weight in a distant band can pull a mark far out, and the centre too.", "Densities of states are of both spins, and are converged to about 5%, except beside narrow peaks and in dips. Those at the Fermi level are averaged over about 0.1 eV, so beside a steep edge they take in its tail.", "The rest of the states lies in shells that aren't named, such as most elements' outer s, or in no orbital, as between the atoms. Most metals' empty p shells aren't projected on, so their neighbours' counts and shares take in part of that weight."], "values": {"filled_shells": {"V 3d": {"electrons_per_atom": 3.7, "centre_eV": -2.85, "lower_mark_eV": -5.2, "upper_mark_eV": -0.6}, "Rh 4d": {"electrons_per_atom": 8.2, "centre_eV": -3.33, "lower_mark_eV": -5.3, "upper_mark_eV": -1.2}}, "states_at_the_fermi_level_per_eV_per_atom": 0.8, "mean_states_per_eV_per_atom_in_ranges_from_the_fermi_level": {"−1.5 to 0 eV": 0.78, "−0.3 to 0 eV": 0.81, "0 to 0.3 eV": 0.89, "0 to 1.5 eV": 1.55}, "shares_at_the_fermi_level_percent": {"Rh 4d": 54, "V 3d": 36, "the rest": 10}, "states_at_the_fermi_level_per_eV_per_atom_of_its_element": {"V 3d": 0.86, "Rh 4d": 0.64}}, "structure": {"cell": {"a": 5.178, "b": 4.104, "c": 7.684}, "sites": [["V", "4c", 0.1856, 0.25, 0.1104], ["Rh", "4c", 0.0435, 0.25, 0.7945], ["Rh", "4c", 0.16, 0.25, 0.436]], "relaxed_in": "r²SCAN", "starting_structure": "a calculated one from the Alexandria database"}, "ground_state": {"method": "r²SCAN", "program": "our DFT code", "energy_above_hull_meV_per_atom": 8, "magnetic_order": "none"}, "notes_on_the_results": {"notes": ["Within 1.5 eV of the Fermi level the density of states, per eV and atom and averaged over about 0.1 eV, is highest (2.11) at +1.35 eV. Within 1.5 eV of the Fermi level it is lowest (0.37) at −0.50 eV."]}, "run_times": {"this_property": ["Our DFT code, r²SCAN single point with density of states (12 atoms, 315 k-points, 1,872-point k-mesh for the density of states): 31 s on 16 vCPUs (AMD EPYC)."]}}